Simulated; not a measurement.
{"formula": "ZrIr", "space_group": "Pm-3m", "property": "magnetic order and moments", "units": {"net spin moment": "μB per formula unit", "spin moment of Ir": "μB"}, "notes": ["An atom's calculated moment is the spin within a sphere whose radius is about 0.4 of its shortest bond. That isn't what is measured: in an ionic crystal it leaves out part of the ion's spin, a tenth in one test. So no difference from a measured moment is worked out.", "A ground state's magnetic order is among collinear orders.", "A ground state's net spin moment is of the spins alone.", "A ground state's spin moment of Ir is of the spin within an atomic sphere.", "A hybrid's magnetic order is among a few collinear orders from r²SCAN's search.", "The starting structure is a calculated one from the Materials Project, with 2 atoms in the primitive cell.", "Each ground state has the lowest of a few collinear magnetic orders, which needn't be the real crystal's.", "A method without structure_from relaxed the crystal itself. Its time sums all of its runs on this crystal, with any search of magnetic orders. A method with structure_from starts from that ground state, whose runs its time leaves out, and so does one with relaxed_again_from, which then relaxes the crystal by its own method. Runs on elements and free atoms, which many crystals share, are mostly left out too. Machines differ, so like runs' times can differ severalfold. K-points are counted before symmetry."], "calculated": {"the local density approximation": [{"method": "LDA", "program": "our DFT code", "values": {"magnetic order": "none", "net spin moment": 0.0, "spin moment of Ir": 0.0}, "vCPU_hours": 0.17, "longest_run": "Our DFT code, LDA relaxation (2 atoms, 6,912 k-points, 5 steps): 15 s on 4 vCPUs (AMD EPYC)"}], "GGAs": [{"method": "AM05", "program": "VASP 6.6.1", "values": {"magnetic order": "none", "net spin moment": 0.0, "spin moment of Ir": 0.0}}, {"method": "BLYP", "program": "our DFT code", "values": {"magnetic order": "none", "net spin moment": 0.0, "spin moment of Ir": 0.0}, "vCPU_hours": 0.16, "longest_run": "Our DFT code, BLYP relaxation (2 atoms, 5,488 k-points, 5 steps): 14 s on 4 vCPUs (AMD EPYC)"}, {"method": "PBE", "program": "VASP 6.6.1", "values": {"magnetic order": "none", "net spin moment": 0.0, "spin moment of Ir": 0.0}}, {"method": "PBE", "program": "our DFT code", "values": {"magnetic order": "none", "net spin moment": 0.0, "spin moment of Ir": 0.0}, "vCPU_hours": 0.17, "longest_run": "Our DFT code, PBE relaxation (2 atoms, 5,488 k-points, 5 steps): 15 s on 4 vCPUs (AMD EPYC)"}, {"method": "PBEsol", "program": "our DFT code", "values": {"magnetic order": "none", "net spin moment": 0.0, "spin moment of Ir": 0.0}, "vCPU_hours": 0.15, "longest_run": "Our DFT code, PBEsol single point (4 atoms, 1,024 k-points, spin-polarised, light settings): 14 s on 4 vCPUs (AMD EPYC)"}, {"method": "PBEsol", "program": "VASP 6.6.1", "values": {"magnetic order": "none", "net spin moment": 0.0, "spin moment of Ir": 0.0}}, {"method": "revPBE", "program": "our DFT code", "values": {"magnetic order": "none", "net spin moment": 0.0, "spin moment of Ir": 0.0}, "vCPU_hours": 0.16, "longest_run": "Our DFT code, revPBE relaxation (2 atoms, 5,488 k-points, 5 steps): 14 s on 4 vCPUs (AMD EPYC)"}, {"method": "RPBE", "program": "our DFT code", "values": {"magnetic order": "none", "net spin moment": 0.0, "spin moment of Ir": 0.0}, "vCPU_hours": 0.17, "longest_run": "Our DFT code, RPBE relaxation (2 atoms, 5,488 k-points, 5 steps): 16 s on 4 vCPUs (AMD EPYC)"}], "GGAs with dispersion forces": [{"method": "BEEF-vdW", "program": "VASP 6.6.1", "values": {"magnetic order": "none", "net spin moment": 0.0, "spin moment of Ir": 0.0}}, {"method": "optB86b-vdW", "program": "VASP 6.6.1", "values": {"magnetic order": "none", "net spin moment": 0.0, "spin moment of Ir": 0.0}}, {"method": "optB88-vdW", "program": "VASP 6.6.1", "values": {"magnetic order": "none", "net spin moment": 0.0, "spin moment of Ir": 0.0}}, {"method": "PBE+D3", "program": "our DFT code", "values": {"magnetic order": "none", "net spin moment": 0.0, "spin moment of Ir": 0.0}, "vCPU_hours": 0.15, "longest_run": "Our DFT code, PBE+D3 relaxation (2 atoms, 5,488 k-points, 5 steps): 16 s on 4 vCPUs (AMD EPYC)"}, {"method": "rev-vdW-DF2", "program": "VASP 6.6.1", "values": {"magnetic order": "none", "net spin moment": 0.0, "spin moment of Ir": 0.0}}, {"method": "revPBE+D3", "program": "our DFT code", "values": {"magnetic order": "none", "net spin moment": 0.0, "spin moment of Ir": 0.0}, "vCPU_hours": 0.16, "longest_run": "Our DFT code, revPBE+D3 relaxation (2 atoms, 6,912 k-points, 5 steps): 18 s on 4 vCPUs (AMD EPYC)"}, {"method": "rVV10", "program": "VASP 6.6.1", "values": {"magnetic order": "none", "net spin moment": 0.0, "spin moment of Ir": 0.0}}, {"method": "vdW-DF-cx", "program": "VASP 6.6.1", "values": {"magnetic order": "none", "net spin moment": 0.0, "spin moment of Ir": 0.0}}, {"method": "vdW-DF2", "program": "VASP 6.6.1", "values": {"magnetic order": "none", "net spin moment": 0.0, "spin moment of Ir": 0.0}}, {"method": "vdW-DF3-opt2", "program": "VASP 6.6.1", "values": {"magnetic order": "none", "net spin moment": 0.0, "spin moment of Ir": 0.0}}], "meta-GGAs": [{"method": "MS2", "program": "VASP 6.6.1", "values": {"magnetic order": "none", "net spin moment": 0.0, "spin moment of Ir": 0.0}}, {"method": "OFR2", "program": "VASP 6.6.1", "values": {"magnetic order": "none", "net spin moment": 0.0, "spin moment of Ir": 0.0}}, {"method": "revTPSS", "program": "VASP 6.6.1", "values": {"magnetic order": "none", "net spin moment": 0.0, "spin moment of Ir": 0.0}}, {"method": "r²SCAN", "program": "our DFT code", "values": {"magnetic order": "none", "net spin moment": 0.0, "spin moment of Ir": 0.0}, "vCPU_hours": 0.23, "longest_run": "Our DFT code, r²SCAN relaxation (2 atoms, 5,488 k-points, spin-polarised, 5 steps): 27 s on 4 vCPUs (AMD EPYC)"}, {"method": "r²SCAN", "program": "VASP 6.6.1", "values": {"magnetic order": "none", "net spin moment": 0.0, "spin moment of Ir": 0.0}}, {"method": "r²SCAN", "program": "ABINIT 10.8.3", "values": {"magnetic order": "none", "net spin moment": 0.0, "spin moment of Ir": 0.0}}, {"method": "r²SCAN+D3", "program": "our DFT code", "values": {"magnetic order": "none", "net spin moment": 0.0, "spin moment of Ir": 0.0}, "vCPU_hours": 0.25, "longest_run": "Our DFT code, r²SCAN+D3 relaxation (2 atoms, 5,488 k-points, spin-polarised, 5 steps): 25 s on 4 vCPUs (AMD EPYC)"}, {"method": "r²SCAN+D4", "program": "our DFT code", "values": {"magnetic order": "none", "net spin moment": 0.0, "spin moment of Ir": 0.0}, "vCPU_hours": 0.24, "longest_run": "Our DFT code, r²SCAN+D4 relaxation (2 atoms, 5,488 k-points, spin-polarised, 5 steps): 27 s on 4 vCPUs (AMD EPYC)"}, {"method": "r²SCAN+rVV10", "program": "our DFT code", "values": {"magnetic order": "none", "net spin moment": 0.0, "spin moment of Ir": 0.0}, "vCPU_hours": 0.45, "longest_run": "Our DFT code, r²SCAN+rVV10 relaxation (2 atoms, 5,488 k-points, spin-polarised, 5 steps): 30 s on 16 vCPUs (Intel Xeon)"}, {"method": "SCAN", "program": "VASP 6.6.1", "values": {"magnetic order": "none", "net spin moment": 0.0, "spin moment of Ir": 0.0}}], "hybrid functionals": [{"method": "B3LYP", "program": "our DFT code", "qualified_as": {"magnetic order": "its energy against the other sort of order wasn't established"}, "values": {"magnetic order": "ferromagnetic", "net spin moment": 0.21, "spin moment of Ir": 0.2}, "vCPU_hours": 3.7, "longest_run": "Our DFT code, B3LYP relaxation (2 atoms, 1,372 k-points, spin-polarised, 5 steps): 6.0 min on 16 vCPUs (Intel Xeon)"}, {"method": "HSE06", "program": "our DFT code", "qualified_as": {"magnetic order": "its energy against the other sort of order wasn't established"}, "values": {"magnetic order": "ferromagnetic", "net spin moment": 0.43, "spin moment of Ir": 0.38}, "vCPU_hours": 5.2, "longest_run": "Our DFT code, HSE06 relaxation (2 atoms, 1,372 k-points, spin-polarised, 4 steps): 9.2 min on 16 vCPUs (AMD EPYC)"}, {"method": "HSE06", "program": "VASP 6.6.1", "qualified_as": {"magnetic order": "with moments that are too faint to trust"}, "values": {"magnetic order": "ferromagnetic", "net spin moment": 0.34, "spin moment of Ir": 0.13}}, {"method": "HSE06+D3", "program": "our DFT code", "qualified_as": {"magnetic order": "its energy against the other sort of order wasn't established"}, "values": {"magnetic order": "ferromagnetic", "net spin moment": 0.41, "spin moment of Ir": 0.34}, "vCPU_hours": 3.4, "longest_run": "Our DFT code, HSE06+D3 relaxation (2 atoms, 1,372 k-points, spin-polarised, 5 steps): 6.0 min on 16 vCPUs (Intel Xeon)"}, {"method": "HSEsol", "program": "our DFT code", "qualified_as": {"magnetic order": "its energy against the other sort of order wasn't established"}, "values": {"magnetic order": "ferromagnetic", "net spin moment": 0.39, "spin moment of Ir": 0.33}, "vCPU_hours": 2.6, "longest_run": "Our DFT code, HSEsol relaxation (2 atoms, 1,372 k-points, spin-polarised, 5 steps): 4.2 min on 16 vCPUs (AMD EPYC)"}, {"method": "PBE0", "program": "our DFT code", "qualified_as": {"magnetic order": "its energy against the other sort of order wasn't established"}, "values": {"magnetic order": "ferromagnetic", "net spin moment": 0.45, "spin moment of Ir": 0.41}, "vCPU_hours": 3.7, "longest_run": "Our DFT code, PBE0 relaxation (2 atoms, 1,372 k-points, spin-polarised, 4 steps): 6.1 min on 16 vCPUs (AMD EPYC)"}, {"method": "r²SCAN0", "program": "our DFT code", "qualified_as": {"magnetic order": "its energy against the other sort of order wasn't established"}, "values": {"magnetic order": "ferromagnetic", "net spin moment": 0.83, "spin moment of Ir": 0.86}, "vCPU_hours": 3.1, "longest_run": "Our DFT code, r²SCAN0 relaxation (2 atoms, 1,372 k-points, spin-polarised, 4 steps): 5.1 min on 16 vCPUs (Intel Xeon)"}, {"method": "r²SCANh", "program": "our DFT code", "qualified_as": {"magnetic order": "its energy against the other sort of order wasn't established"}, "values": {"magnetic order": "ferromagnetic", "net spin moment": 0.44, "spin moment of Ir": 0.38}, "vCPU_hours": 4.0, "longest_run": "Our DFT code, r²SCANh single point (2 atoms, 1,372 k-points, spin-polarised): 4.6 min on 16 vCPUs (Intel Xeon)"}]}, "without_a_value": [{"methods": ["LAK in VASP"], "why": "It gave no result. The electrons settled in another state when the bands were calculated."}, {"methods": ["r²SCAN-L in VASP"], "why": "It gave no result. The structure did not settle into a minimum."}]}